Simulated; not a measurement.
{"material": "amorphous Zr₀.₉Al₀.₁O₁.₆₇N₀.₁₉ on Si", "family": "amorphous insulators on silicon, germanium and other cubic channels", "design": {"channel": "Si", "host": "Zr", "guest": "Al", "share": 0.1, "nitrogen": 0.1}, "what": "one periodic stack of amorphous Zr₀.₉Al₀.₁O₁.₆₇N₀.₁₉ and Si(001), with two interfaces", "formula": "Al4Zr36N10O79Si88", "method": "A stack is periodic, with two abrupt interfaces on Si(001), and has no native oxide, interlayer, hydrogen or fixed charge. The insulator has just enough extra anions to take the electrons of the faces' cut bonds. The insulator was melted and quenched between the faces by the learned potential PET-MAD, with every mass set to 25 u, under restraints that keep the channel whole, its back bonds free of anions, the anions apart and the film unpolarised. Then r²SCAN relaxed it for up to about eight steps at one k-point, with the channel's inner planes held, and lined up the two sides by the potentials at their atoms. The insulator's edges are medians over 6 cells of the glass alone, which PET-MAD quenched and r²SCAN relaxed. They are from PBE0 with 1/ε∞ of exact exchange, in one snapshot of PET-MAD's zero-point and 300 K vibrations. The channel's edges are HSE06's at r²SCAN's lattice, with the valence edge raised as spin–orbit coupling raises r²SCAN's. The code is our DFT code, but for the channel's lattice and spin–orbit shift and the glass's ε∞, which are VASP's.", "check_against_measurements": {"summary": "This method failed its check, against internal photoemission from one group on 12 channels and photoemission from seven groups on silicon. Between channels, a change in the insulator's conduction edge over the channel's valence edge was 0.68 eV off (root mean square), where 0.5 was allowed and predicting no change gives 0.70. A change of insulator was 0.69 eV off for electrons, against 0.64, and 0.87 for holes, against 0.92. Without silica, both were about twice as far off as predicting no change. Against internal photoemission, the conduction edges of insulators other than silica lay 0.5 eV too low on silicon, on average, and 0.5 eV too high on germanium. Barriers for holes were 0.7 eV too high on average, and Al₂O₃'s and HfO₂'s on silicon 0.9 to 2.3 eV too high. Nine of the alloy channels weren't compared, SiGe among them. The channel's gap, which the barrier for electrons subtracts, is unchecked, as are the density, the permittivity and the bonds.", "properties": {}}, "caveats": ["The potential feels no long-range field, and it sets where the ions near the interface end up, and so the interface's dipole. Melting eight pairs again in r²SCAN moved their mean barriers by up to 0.7 eV, and the standard errors leave that out.", "A stack has a gap if r²SCAN gives it over 0.3 eV at its one k-point. The others are averaged in, and the mean is unsound if they are the majority.", "By our own rule, a cell is partly crystallised if its cations' strongest Bragg peak is over half a perfect crystal's. Glassy ones have 0.15 to 0.4 of it, and some lie between.", "The hybrid's gaps of these glasses can miss those of real films by about 2 eV either way. Silica's is 9.9 eV against a measured 8.9 (Afanas'ev and Stesmans, 2000)."], "why_null": "On silicon, melts by this potential put the conduction edges of Al₂O₃, AlN and ZrO₂ 0.9 to 1.7 eV below those from internal photoemission, so such melts' barriers are left null where the cations are mostly Al or mostly Zr.", "against_photoemission": "This very pair wasn't compared. In the check's ZrO₂ on Si, the insulator's conduction edge over the channel's valence edge is 0.57 eV below the median of 3 series of measurements (whose values span 1.0 eV), and the barrier for holes is 0.30 eV above the median of 3 series of measurements (whose values span 0.6 eV). Nitrogen moves the valence edge, and this design may miss by another amount.", "this_stack": {"electron_barrier_ev": null, "hole_barrier_ev": null, "r2scan_gap_at_one_k_point_ev": 1.229}, "mean_of_all_stacks": {"electron_barrier_ev": null, "hole_barrier_ev": null, "percent_with_a_gap": 70.0}, "partly_crystallised": false, "strongest_bragg_peak_of_the_cations": 0.255, "mean_atom_of_the_channel_faces": {"bonds_to_insulator_anions": 2.0, "bonds_to_insulator_cations": 0.0, "bonds_along_the_face": 0.0, "share_with_under_four_bonds": 0.0}, "largest_force_left_ev_angstrom": 0.047, "quench_ps": 14.1, "structure_from_learned_potential": {"lattice_angstrom": [[10.88, 0.0, 0.0], [0.0, 10.88, 0.0], [0.0, 0.0, 29.981]], "sites_fractional": [["Si", 0.9846, 0.9654, 0.4617], ["Si", 0.2659, 0.2691, 0.455], ["Si", 0.0235, 0.5282, 0.4535], ["Si", 0.2369, 0.7288, 0.4562], ["Si", 0.5176, 0.013, 0.4458], ["Si", 0.728, 0.237, 0.4507], ["Si", 0.4794, 0.4725, 0.4586], ["Si", 0.767, 0.7693, 0.4488], ["Si", 0.1263, 0.3781, 0.4097], ["Si", 0.3705, 0.1285, 0.4073], ["Si", 0.1281, 0.8725, 0.4115], ["Si", 0.3802, 0.6215, 0.412], ["Si", 0.6196, 0.3783, 0.4073], ["Si", 0.8865, 0.125, 0.4148], ["Si", 0.629, 0.8745, 0.4033], ["Si", 0.8797, 0.6275, 0.4069], ["Si", 0.0014, 0.2509, 0.3652], ["Si", 0.2474, 0.9993, 0.364], ["Si", 0.0035, 0.7532, 0.3626], ["Si", 0.2533, 0.5012, 0.3641], ["Si", 0.4987, 0.2502, 0.3619], ["Si", 0.7579, 0.0067, 0.3635], ["Si", 0.4982, 0.7467, 0.3633], ["Si", 0.7507, 0.5015, 0.3635], ["Si", 0.125, 0.125, 0.3175], ["Si", 0.375, 0.375, 0.3175], ["Si", 0.125, 0.625, 0.3175], ["Si", 0.375, 0.875, 0.3175], ["Si", 0.625, 0.125, 0.3175], ["Si", 0.875, 0.375, 0.3175], ["Si", 0.625, 0.625, 0.3175], ["Si", 0.875, 0.875, 0.3175], ["Si", 0.0, 0.0, 0.2722], ["Si", 0.25, 0.25, 0.2722], ["Si", 0.0, 0.5, 0.2722], ["Si", 0.25, 0.75, 0.2722], ["Si", 0.5, 0.0, 0.2722], ["Si", 0.75, 0.25, 0.2722], ["Si", 0.5, 0.5, 0.2722], ["Si", 0.75, 0.75, 0.2722], ["Si", 0.125, 0.375, 0.2268], ["Si", 0.375, 0.125, 0.2268], ["Si", 0.125, 0.875, 0.2268], ["Si", 0.375, 0.625, 0.2268], ["Si", 0.625, 0.375, 0.2268], ["Si", 0.875, 0.125, 0.2268], ["Si", 0.625, 0.875, 0.2268], ["Si", 0.875, 0.625, 0.2268], ["Si", 0.0, 0.25, 0.1814], ["Si", 0.25, 0.0, 0.1814], ["Si", 0.0, 0.75, 0.1814], ["Si", 0.25, 0.5, 0.1814], ["Si", 0.5, 0.25, 0.1814], ["Si", 0.75, 0.0, 0.1814], ["Si", 0.5, 0.75, 0.1814], ["Si", 0.75, 0.5, 0.1814], ["Si", 0.125, 0.125, 0.1361], ["Si", 0.375, 0.375, 0.1361], ["Si", 0.125, 0.625, 0.1361], ["Si", 0.375, 0.875, 0.1361], ["Si", 0.625, 0.125, 0.1361], ["Si", 0.875, 0.375, 0.1361], ["Si", 0.625, 0.625, 0.1361], ["Si", 0.875, 0.875, 0.1361], ["Si", 0.0038, 0.9918, 0.0893], ["Si", 0.2512, 0.2522, 0.0898], ["Si", 0.9901, 0.5034, 0.0897], ["Si", 0.2489, 0.7539, 0.0913], ["Si", 0.4988, 0.9975, 0.0887], ["Si", 0.7558, 0.2456, 0.091], ["Si", 0.5013, 0.4958, 0.0904], ["Si", 0.7508, 0.7521, 0.0892], ["Si", 0.1112, 0.3707, 0.0468], ["Si", 0.3808, 0.1308, 0.0428], ["Si", 0.1305, 0.8704, 0.0409], ["Si", 0.3698, 0.6248, 0.0485], ["Si", 0.636, 0.3729, 0.046], ["Si", 0.8741, 0.1132, 0.0451], ["Si", 0.6168, 0.863, 0.0419], ["Si", 0.87, 0.6302, 0.0405], ["Si", 0.0187, 0.2175, 0.0006], ["Si", 0.238, 0.0245, 0.9984], ["Si", 0.0241, 0.7256, 0.9934], ["Si", 0.2249, 0.5129, 0.007], ["Si", 0.5337, 0.235, 0.9985], ["Si", 0.7298, 0.0053, 1.0], ["Si", 0.509, 0.7115, 0.9968], ["Si", 0.7204, 0.5209, 0.9966], ["O", 0.3, 0.7841, 0.501], ["O", 0.1671, 0.5975, 0.8308], ["N", 0.7562, 0.4846, 0.5688], ["O", 0.3038, 0.9904, 0.9515], ["Zr", 0.9951, 0.7312, 0.79], ["O", 0.9147, 0.9152, 0.8171], ["O", 0.9345, 0.8086, 0.6441], ["N", 0.6908, 0.666, 0.6347], ["N", 0.0169, 0.0206, 0.6102], ["O", 0.9623, 0.2861, 0.8486], ["O", 0.7283, 0.2885, 0.8904], ["Zr", 0.2537, 0.72, 0.7223], ["Zr", 0.0152, 0.2108, 0.7279], ["O", 0.614, 0.5974, 0.7583], ["Zr", 0.5147, 0.9896, 0.7157], ["N", 0.9706, 0.2417, 0.5668], ["Al", 0.5609, 0.0534, 0.6235], ["Zr", 0.0056, 0.838, 0.5799], ["O", 0.9544, 0.527, 0.7878], ["Zr", 0.7809, 0.4972, 0.7626], ["O", 0.1974, 0.8614, 0.6688], ["Zr", 0.3136, 0.2893, 0.7731], ["O", 0.2243, 0.8068, 0.8876], ["O", 0.6996, 0.3283, 0.7726], ["Zr", 0.0786, 0.4295, 0.8264], ["O", 0.8443, 0.0508, 0.881], ["O", 0.8903, 0.1261, 0.7721], ["O", 0.2469, 0.9535, 0.5813], ["O", 0.5803, 0.1429, 0.6713], ["O", 0.4767, 0.6887, 0.8403], ["O", 0.1204, 0.0604, 0.7252], ["O", 0.9219, 0.8753, 0.7265], ["O", 0.3043, 0.1122, 0.6637], ["O", 0.8059, 0.7224, 0.7747], ["O", 0.8674, 0.8727, 0.4659], ["O", 0.356, 0.4217, 0.6096], ["O", 0.3804, 0.1196, 0.7636], ["Zr", 0.1219, 0.6607, 0.9004], ["Zr", 0.4806, 0.5095, 0.7267], ["O", 0.3713, 0.8785, 0.7382], ["O", 0.8867, 0.3562, 0.7199], ["Zr", 0.2379, 0.5858, 0.6042], ["O", 0.1027, 0.3127, 0.6743], ["O", 0.0264, 0.4864, 0.891], ["Al", 0.5355, 0.0015, 0.8371], ["N", 0.585, 0.5835, 0.9761], ["O", 0.1335, 0.614, 0.9789], ["O", 0.7713, 0.9602, 0.9505], ["Zr", 0.6502, 0.6999, 0.8235], ["Zr", 0.9673, 0.1023, 0.8314], ["O", 0.9584, 0.472, 0.4975], ["O", 0.7706, 0.29, 0.6407], ["O", 0.7181, 0.5104, 0.8298], ["O", 0.9545, 0.4889, 0.6294], ["O", 0.1048, 0.6913, 0.5795], ["Zr", 0.7767, 0.9488, 0.7647], ["Zr", 0.5178, 0.7478, 0.6388], ["Zr", 0.7146, 0.2418, 0.7081], ["Zr", 0.7991, 0.7547, 0.688], ["Al", 0.6486, 0.3982, 0.5334], ["Zr", 0.8753, 0.8486, 0.894], ["O", 0.8463, 0.5738, 0.6997], ["O", 0.3797, 0.9588, 0.837], ["O", 0.7331, 0.7528, 0.8792], ["Al", 0.2996, 0.9653, 0.6391], ["O", 0.1237, 0.3337, 0.7624], ["O", 0.9603, 0.258, 0.9528], ["O", 0.6596, 0.0904, 0.7472], ["Zr", 0.1145, 0.1122, 0.5581], ["O", 0.6254, 0.1233, 0.4597], ["N", 0.4842, 0.9821, 0.4993], ["O", 0.2436, 0.2184, 0.5882], ["O", 0.0741, 0.6514, 0.7295], ["Zr", 0.2761, 0.2863, 0.6535], ["Zr", 0.3259, 0.3406, 0.5474], ["Zr", 0.6836, 0.1071, 0.9079], ["O", 0.4413, 0.7653, 0.9525], ["O", 0.5587, 0.5067, 0.5041], ["Zr", 0.3976, 0.8759, 0.5472], ["O", 0.1614, 0.8232, 0.7744], ["Zr", 0.9724, 0.4267, 0.5615], ["O", 0.6349, 0.4197, 0.6937], ["O", 0.3669, 0.712, 0.5964], ["O", 0.6991, 0.7059, 0.4901], ["O", 0.308, 0.5678, 0.9011], ["Zr", 0.8646, 0.1486, 0.6127], ["O", 0.1438, 0.0948, 0.8173], ["N", 0.6623, 0.8689, 0.7077], ["O", 0.5245, 0.2928, 0.5489], ["O", 0.7998, 0.4706, 0.9545], ["O", 0.1912, 0.5617, 0.6674], ["N", 0.4677, 0.9275, 0.6486], ["O", 0.0362, 0.9787, 0.5139], ["O", 0.555, 0.9744, 0.8957], ["Zr", 0.356, 0.5466, 0.835], ["O", 0.4939, 0.4382, 0.8725], ["Zr", 0.0278, 0.4944, 0.6935], ["O", 0.7006, 0.0723, 0.5878], ["Zr", 0.5882, 0.1207, 0.5323], ["O", 0.1274, 0.6301, 0.4692], ["O", 0.5077, 0.3008, 0.9509], ["Zr", 0.7608, 0.4837, 0.6403], ["O", 0.3334, 0.5922, 0.7629], ["O", 0.2572, 0.3689, 0.8316], ["O", 0.7291, 0.2773, 0.5043], ["O", 0.4223, 0.65, 0.6856], ["O", 0.6365, 0.1241, 0.98], ["Zr", 0.8901, 0.3726, 0.9104], ["Zr", 0.7054, 0.6786, 0.5561], ["O", 0.6303, 0.8988, 0.8063], ["Zr", 0.3767, 0.881, 0.9069], ["O", 0.4646, 0.0674, 0.5772], ["Zr", 0.0315, 0.9523, 0.6781], ["O", 0.8509, 0.7806, 0.5574], ["O", 0.1673, 0.4537, 0.5582], ["O", 0.5915, 0.1529, 0.843], ["O", 0.3064, 0.4307, 0.9734], ["N", 0.9878, 0.7714, 0.9417], ["O", 0.3583, 0.356, 0.7107], ["O", 0.9856, 0.7258, 0.8571], ["N", 0.3651, 0.3762, 0.4774], ["O", 0.4631, 0.3985, 0.7888], ["Zr", 0.4496, 0.4789, 0.9363], ["O", 0.8918, 0.1162, 0.6824], ["Zr", 0.6192, 0.3447, 0.8351], ["Zr", 0.2604, 0.9787, 0.785], ["O", 0.2136, 0.2108, 0.5031], ["O", 0.5631, 0.7968, 0.5693], ["O", 0.1275, 0.1215, 0.9869]]}, "structure_after_r2scan": {"lattice_angstrom": [[10.88, 0.0, 0.0], [0.0, 10.88, 0.0], [0.0, 0.0, 29.981]], "sites_fractional": [["Si", 0.9831, 0.966, 0.4603], ["Si", 0.2667, 0.2702, 0.4545], ["Si", 0.0237, 0.5277, 0.4527], ["Si", 0.2348, 0.7286, 0.4556], ["Si", 0.5172, 0.0128, 0.4458], ["Si", 0.727, 0.2348, 0.4507], ["Si", 0.4797, 0.4736, 0.459], ["Si", 0.7686, 0.7698, 0.4478], ["Si", 0.1262, 0.3775, 0.4097], ["Si", 0.3709, 0.128, 0.4076], ["Si", 0.1272, 0.8728, 0.4113], ["Si", 0.3804, 0.622, 0.4126], ["Si", 0.6197, 0.378, 0.4081], ["Si", 0.886, 0.1255, 0.4147], ["Si", 0.6279, 0.8739, 0.4035], ["Si", 0.88, 0.6269, 0.4067], ["Si", 0.0014, 0.251, 0.3647], ["Si", 0.2474, 0.9993, 0.3637], ["Si", 0.0034, 0.7528, 0.3623], ["Si", 0.2538, 0.5011, 0.364], ["Si", 0.4989, 0.2502, 0.362], ["Si", 0.7569, 0.0063, 0.3634], ["Si", 0.4976, 0.7462, 0.363], ["Si", 0.7504, 0.5009, 0.3634], ["Si", 0.125, 0.125, 0.3175], ["Si", 0.375, 0.375, 0.3175], ["Si", 0.125, 0.625, 0.3175], ["Si", 0.375, 0.875, 0.3175], ["Si", 0.625, 0.125, 0.3175], ["Si", 0.875, 0.375, 0.3175], ["Si", 0.625, 0.625, 0.3175], ["Si", 0.875, 0.875, 0.3175], ["Si", 0.0, 0.0, 0.2722], ["Si", 0.25, 0.25, 0.2722], ["Si", 0.0, 0.5, 0.2722], ["Si", 0.25, 0.75, 0.2722], ["Si", 0.5, 0.0, 0.2722], ["Si", 0.75, 0.25, 0.2722], ["Si", 0.5, 0.5, 0.2722], ["Si", 0.75, 0.75, 0.2722], ["Si", 0.125, 0.375, 0.2268], ["Si", 0.375, 0.125, 0.2268], ["Si", 0.125, 0.875, 0.2268], ["Si", 0.375, 0.625, 0.2268], ["Si", 0.625, 0.375, 0.2268], ["Si", 0.875, 0.125, 0.2268], ["Si", 0.625, 0.875, 0.2268], ["Si", 0.875, 0.625, 0.2268], ["Si", 0.0, 0.25, 0.1814], ["Si", 0.25, 0.0, 0.1814], ["Si", 0.0, 0.75, 0.1814], ["Si", 0.25, 0.5, 0.1814], ["Si", 0.5, 0.25, 0.1814], ["Si", 0.75, 0.0, 0.1814], ["Si", 0.5, 0.75, 0.1814], ["Si", 0.75, 0.5, 0.1814], ["Si", 0.125, 0.125, 0.1361], ["Si", 0.375, 0.375, 0.1361], ["Si", 0.125, 0.625, 0.1361], ["Si", 0.375, 0.875, 0.1361], ["Si", 0.625, 0.125, 0.1361], ["Si", 0.875, 0.375, 0.1361], ["Si", 0.625, 0.625, 0.1361], ["Si", 0.875, 0.875, 0.1361], ["Si", 0.0035, 0.9927, 0.0897], ["Si", 0.2506, 0.2528, 0.0902], ["Si", 0.9894, 0.5039, 0.09], ["Si", 0.2484, 0.7543, 0.0913], ["Si", 0.4981, 0.9983, 0.089], ["Si", 0.7539, 0.2475, 0.0913], ["Si", 0.5004, 0.4971, 0.0905], ["Si", 0.7508, 0.7526, 0.0896], ["Si", 0.1108, 0.372, 0.0474], ["Si", 0.3797, 0.1318, 0.0432], ["Si", 0.1302, 0.8721, 0.041], ["Si", 0.3691, 0.6254, 0.0483], ["Si", 0.6345, 0.3748, 0.0459], ["Si", 0.8727, 0.1151, 0.0462], ["Si", 0.6163, 0.8636, 0.0426], ["Si", 0.8689, 0.6308, 0.0406], ["Si", 0.016, 0.2199, 0.0021], ["Si", 0.2358, 0.0283, 0.9991], ["Si", 0.0239, 0.7268, 0.9944], ["Si", 0.2245, 0.5127, 0.0071], ["Si", 0.532, 0.2358, 0.9994], ["Si", 0.7295, 0.0069, 0.0014], ["Si", 0.5074, 0.7142, 0.9973], ["Si", 0.7185, 0.523, 0.9966], ["O", 0.2963, 0.784, 0.5012], ["O", 0.1673, 0.5991, 0.8309], ["N", 0.754, 0.4832, 0.5691], ["O", 0.3005, 0.9979, 0.9514], ["Zr", 0.9982, 0.7305, 0.791], ["O", 0.9127, 0.9163, 0.8179], ["O", 0.9326, 0.8112, 0.644], ["N", 0.6885, 0.6662, 0.6354], ["N", 0.0149, 0.0209, 0.6093], ["O", 0.9649, 0.2873, 0.8496], ["O", 0.7294, 0.2897, 0.8907], ["Zr", 0.2544, 0.722, 0.7222], ["Zr", 0.0172, 0.2114, 0.7281], ["O", 0.6174, 0.5986, 0.7578], ["Zr", 0.5172, 0.9882, 0.7166], ["N", 0.9721, 0.2435, 0.5674], ["Al", 0.5609, 0.0562, 0.6242], ["Zr", 0.998, 0.8388, 0.5791], ["O", 0.956, 0.5263, 0.7887], ["Zr", 0.7831, 0.4971, 0.7631], ["O", 0.197, 0.8657, 0.6687], ["Zr", 0.3182, 0.2931, 0.7732], ["O", 0.2256, 0.8086, 0.8886], ["O", 0.7004, 0.3289, 0.7733], ["Zr", 0.081, 0.4293, 0.8272], ["O", 0.8428, 0.0513, 0.8816], ["O", 0.893, 0.1272, 0.7727], ["O", 0.2474, 0.9588, 0.581], ["O", 0.5806, 0.1433, 0.6725], ["O", 0.4804, 0.6881, 0.8389], ["O", 0.1196, 0.0591, 0.7267], ["O", 0.9201, 0.8767, 0.7261], ["O", 0.3006, 0.1166, 0.6635], ["O", 0.8089, 0.7224, 0.7751], ["O", 0.8666, 0.8726, 0.467], ["O", 0.3544, 0.4274, 0.6088], ["O", 0.3788, 0.122, 0.7653], ["Zr", 0.1228, 0.6624, 0.9013], ["Zr", 0.4819, 0.513, 0.7265], ["O", 0.3711, 0.8798, 0.7387], ["O", 0.8883, 0.357, 0.7211], ["Zr", 0.234, 0.5896, 0.6033], ["O", 0.1057, 0.3172, 0.6758], ["O", 0.0301, 0.487, 0.8918], ["Al", 0.5369, 0.0036, 0.8377], ["N", 0.5821, 0.5854, 0.9767], ["O", 0.1328, 0.6153, 0.9798], ["O", 0.7727, 0.9639, 0.9517], ["Zr", 0.6536, 0.7017, 0.8232], ["Zr", 0.9664, 0.1037, 0.8327], ["O", 0.9569, 0.4711, 0.4967], ["O", 0.7716, 0.29, 0.6424], ["O", 0.719, 0.5118, 0.8301], ["O", 0.9527, 0.4893, 0.6292], ["O", 0.0969, 0.6917, 0.5794], ["Zr", 0.7799, 0.9505, 0.7655], ["Zr", 0.5163, 0.7503, 0.6383], ["Zr", 0.7141, 0.2435, 0.709], ["Zr", 0.798, 0.7547, 0.6882], ["Al", 0.6462, 0.3964, 0.5334], ["Zr", 0.875, 0.8497, 0.8949], ["O", 0.846, 0.5737, 0.6997], ["O", 0.382, 0.9588, 0.8373], ["O", 0.733, 0.7538, 0.8796], ["Al", 0.2994, 0.9695, 0.639], ["O", 0.1262, 0.3283, 0.7646], ["O", 0.9543, 0.2621, 0.9548], ["O", 0.6618, 0.0904, 0.748], ["Zr", 0.1161, 0.1135, 0.5571], ["O", 0.627, 0.1194, 0.4601], ["N", 0.4812, 0.9844, 0.4996], ["O", 0.2424, 0.2223, 0.5882], ["O", 0.0748, 0.6519, 0.7297], ["Zr", 0.2778, 0.2911, 0.653], ["Zr", 0.3246, 0.3429, 0.5468], ["Zr", 0.6837, 0.1095, 0.9092], ["O", 0.4405, 0.7739, 0.9538], ["O", 0.5568, 0.508, 0.5054], ["Zr", 0.394, 0.8776, 0.5464], ["O", 0.1619, 0.823, 0.7749], ["Zr", 0.9715, 0.4288, 0.5607], ["O", 0.634, 0.4198, 0.6941], ["O", 0.3621, 0.7166, 0.5972], ["O", 0.7001, 0.7043, 0.489], ["O", 0.3099, 0.5724, 0.9014], ["Zr", 0.8654, 0.1503, 0.6125], ["O", 0.1424, 0.0836, 0.822], ["N", 0.6623, 0.869, 0.7087], ["O", 0.522, 0.2933, 0.5495], ["O", 0.7982, 0.4768, 0.9538], ["O", 0.1895, 0.5655, 0.6666], ["N", 0.4669, 0.9302, 0.6494], ["O", 0.035, 0.9835, 0.5125], ["O", 0.5563, 0.9774, 0.8963], ["Zr", 0.3566, 0.5498, 0.8353], ["O", 0.4935, 0.4391, 0.8731], ["Zr", 0.0274, 0.4971, 0.6928], ["O", 0.6999, 0.0742, 0.5891], ["Zr", 0.5866, 0.1208, 0.5327], ["O", 0.1258, 0.6301, 0.4697], ["O", 0.5062, 0.3002, 0.9513], ["Zr", 0.7592, 0.4831, 0.6402], ["O", 0.334, 0.595, 0.7628], ["O", 0.2606, 0.3729, 0.8319], ["O", 0.7267, 0.275, 0.5047], ["O", 0.4219, 0.6525, 0.6856], ["O", 0.6356, 0.1252, 0.9816], ["Zr", 0.8906, 0.3766, 0.9111], ["Zr", 0.6996, 0.6766, 0.5542], ["O", 0.6325, 0.901, 0.8071], ["Zr", 0.3755, 0.8875, 0.9078], ["O", 0.465, 0.0674, 0.578], ["Zr", 0.0302, 0.954, 0.6779], ["O", 0.842, 0.782, 0.5582], ["O", 0.1646, 0.4556, 0.558], ["O", 0.5905, 0.1558, 0.8438], ["O", 0.3009, 0.4289, 0.9723], ["N", 0.9881, 0.7709, 0.9422], ["O", 0.3603, 0.3594, 0.7106], ["O", 0.9864, 0.7278, 0.8579], ["N", 0.3645, 0.3775, 0.4773], ["O", 0.4659, 0.4035, 0.7886], ["Zr", 0.4477, 0.4784, 0.9371], ["O", 0.8983, 0.1171, 0.6819], ["Zr", 0.6193, 0.3465, 0.836], ["Zr", 0.2598, 0.9793, 0.786], ["O", 0.2146, 0.2119, 0.5029], ["O", 0.5593, 0.795, 0.5693], ["O", 0.1239, 0.124, 0.9876]]}, "definitions": "The barrier for holes is the channel's valence edge less the insulator's, and that for electrons is the insulator's conduction edge less the channel's. By our own rule, the glass's valence edge passes over one filled level for every 20 anions, which in oxides usually puts it 0.2 to 0.7 eV under the highest, and with nitrogen can put it further. Its conduction edge passes over up to as many empty levels that are spread over fewer than ten atoms.", "run_times": ["r²SCAN and HSE06 on the channel's crystal in our DFT code (8 atoms): 26 s on 16 vCPUs (Intel Xeon).", "melt, quench and vibrations of the glass with PET-MAD, 6 runs (103 atoms): 1,138 to 2,050 s each on 4 vCPUs (AMD EPYC, Intel Xeon).", "r²SCAN relaxation of the glass in our DFT code, 6 runs (103 atoms): 181 to 484 s each on 16 vCPUs (AMD EPYC, Intel Xeon).", "levels of the glass in our DFT code, once with HSE06 and twice with dielectric-dependent PBE0, 6 runs (103 atoms): 314 to 489 s each on 16 vCPUs (Intel Xeon).", "melt and quench of the insulator on the channel with PET-MAD, 10 runs (217 atoms): 879 to 1,432 s each on 16 vCPUs (AMD EPYC).", "r²SCAN relaxation of the stack in our DFT code, 10 runs (217 atoms): 116 to 208 s each on 16 vCPUs (AMD EPYC, Intel Xeon)."]}